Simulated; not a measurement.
{"formula": "Mn3Ge", "space_group": "Pm-3m", "property": "Bader charges", "method": {"name": "r²SCAN, with Bader's analysis of the density", "program": "our DFT code", "known_error": "In our tests on over 100 crystals, our DFT code's and VASP's mean charges of an element differed by 0.01 e in the median, and by about 0.3 e at most, in perchlorates, where our DFT code's match a calculation with all the electrons."}, "notes": ["A Bader charge is not an oxidation state: in a salt it's usually smaller, and in an alloy it also counts how the atoms share the space.", "Our own script averages the atoms' charges, and gives any maximum of the density on a bond between two like atoms of a non-metal or metalloid to those atoms.", "Electrons between the atoms, as in an electride, count as an atom's unless the density has a maximum there.", "The remaining notes are on the crystal's structure and ground state.", "A non-collinear magnetic order, of which none was calculated, may be lower.", "r²SCAN can give a metal moments that are too large, or that the real one lacks, and can choose the wrong order.", "r²SCAN's large moments on Mn made several metals' volumes over 5% too large in our tests."], "caution": "The crystal's structure or ground state is in some doubt; see the notes after the results.", "values": {"mean_charges_e": {"Mn": 0.28, "Ge": -0.84}, "mean_basin_volumes_Å3": {"Mn": 12.5, "Ge": 17.8}}, "structure": {"cell": {"a": 3.809}, "sites": [["Mn", "3c", 0, 0.5, 0.5], ["Ge", "1a", 0, 0, 0]], "relaxed_in": "r²SCAN", "starting_structure": "a calculated one from the Materials Project"}, "ground_state": {"method": "r²SCAN", "program": "our DFT code", "energy_above_hull_meV_per_atom": 16, "magnetic_order": "antiferromagnetic"}, "notes_on_the_results": {"notes": ["The remaining notes are on the crystal's structure and ground state.", "In its magnetic order, a distortion strains the crystal by up to 1.4% and shifts atoms by up to 0.07 Å, which is averaged out in the structure that is given."]}, "run_times": {"this_property": ["Our DFT code, r²SCAN single point with Bader charges (8 atoms, 2,000 k-points, spin-polarised): 35 s on 16 vCPUs (AMD EPYC)."]}}